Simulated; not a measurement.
{"formula": "Zn2GeSiP4", "space_group": "I-4", "property": "point defect", "of": {"defect": "As on Si's site"}, "method": {"name": "r²SCAN supercell at one k-point, searched from several starting structures in PBEsol, corrected for its size, and set against HSE06's band edges", "program": "VASP 6.6.1, with our DFT code for the band edges and the permittivity, and pydefect 0.10.1 for the correction"}, "notes": ["Charges from +1 to −1 were calculated, in a supercell of 48 atoms whose images lie 10.1 Å apart. There, at one mean-value k-point, away from Γ, VASP relaxed eleven defect structures with PBEsol, and then, with r²SCAN, the best at each charge that the defect held. A relaxation stops, often at its first step in the second functional, once it is predicted to gain under 4 meV more in the first or 8 meV in the second, and that gain is counted. One that runs out of steps may have up to 50 meV left. The size correction (after Kumagai and Oba) uses a static permittivity of 11.7 to 11.9 by axis.", "The remaining notes are on the crystal's structure and ground state.", "The gap in r²SCAN is typically 20 to 30% too narrow, by our tests."], "caution": "Some of these results are doubtful; see the notes after them.", "structure": {"cell": {"a": 5.413, "c": 10.595}, "sites": [["Zn", "2a", 0, 0, 0], ["Zn", "2c", 0, 0.5, 0.25], ["Ge", "2b", 0, 0, 0.5], ["Si", "2d", 0, 0.5, 0.75], ["P", "8g", 0.2395, 0.2563, 0.6277]], "relaxed_in": "r²SCAN", "starting_structure": "a calculated one from the Open Quantum Materials Database"}, "values": {"host_band_gap_eV": 1.89, "stable_charges": [1, 0, -1], "transition_levels": [{"charges": "+1/0", "above_valence_band_eV": 1.38, "below_conduction_band_eV": 0.5}, {"charges": "0/-1", "above_valence_band_eV": 1.8, "below_conduction_band_eV": 0.09}], "formation_energy_with_fermi_level_at_valence_band_top_eV": {"+1": 0.15, "0": 1.54, "-1": 3.34}, "formation_energy_with_fermi_level_in_mid_gap_eV": 1.1, "growth_for_these_energies": {"favours_the_defect": "most", "chemical_potentials_from_elements_at_0_K_eV": {"As": -0.01, "Si": -0.62}, "in_equilibrium_with": ["solid ZnGeP₂ from the Materials Project", "solid ZnSiP₂ from the Materials Project", "solid GeAs₂ from the Materials Project", "solid ZnP₂ from the Materials Project"]}, "unpaired_electrons": {"+1": 0, "0": 1, "-1": 0}, "capture_of_a_carrier": {"charge_before": 0, "captures": "hole", "zero_phonon_line_eV": 1.38, "relaxation_energy_eV": 0.19, "mean_phonon_energy_meV": 36, "huang_rhys_factor": 5.2, "classical_barrier_to_nonradiative_capture_eV": 1.91, "emission_peak_if_radiative_eV": 1.2, "emission_width_at_300_K_eV": 0.25}}, "ground_state": {"method": "r²SCAN", "program": "our DFT code", "energy_above_hull_meV_per_atom": 0, "magnetic_order": "none"}, "notes_on_the_results": {"notes": ["Aligned by the mean electrostatic potential, HSE06's valence-band top lies 0.30 eV below r²SCAN's, and its conduction-band bottom 0.17 eV above r²SCAN's, whose gap is 1.41 eV with the supercell's settings. Unless it is said below, a deep level stays put while those edges move, so its depth changes by that edge's shift.", "At a charge of +1, it has 4 P at 2.33 Å, where Si had 4 P at 2.26 Å. At a charge of 0, with one unpaired electron and 79% of the atoms' spin on four P and one As, it has 4 P at 2.40 Å, where Si had 4 P at 2.26 Å. At a charge of −1, it has 4 P at 2.40 to 2.48 Å, where Si had 4 P at 2.26 Å.", "At a charge of 0 the defect can capture a hole from the valence-band top, which frees 1.38 eV. The atoms then move, by 1.4 amu^½ Å in mass-weighted distance, and give 0.19 eV to phonons, so the emission peaks at 1.20 eV. Of that relaxation, 0.03 eV is the correction for the cell's size, mostly for the ions' polarisation beyond it. The motion and its forces are only those within the cell. By the forces that set off that motion, the phonons' mean energy is 36 meV, and so the Huang–Rhys factor is 5.2. That makes the band 0.19 eV wide at half its height in the cold, and 0.25 eV at 300 K. The two states' parabolas cross 1.9 eV up, which is the classical barrier to capture without light. Any error in HSE06's gap passes into these energies. Stiff modes rule the phonons' mean energy, so the Huang–Rhys factor is a lower bound. In our tests in GaN, this method's emission peaks were 0.15 to 0.9 eV too low.", "These further numbers aren't settled. At a charge of 0 the search for a trapped electron found one that is bound by 0.53 eV, but only 20% of it lies on its leading atom. The distortion that traps the electron costs 0.20 eV, so that its light would peak at 1.17 eV.", "The level (0/−1) lies inside r²SCAN's own conduction band, and would leave the gap if it moved with that edge to HSE06's. The level (0/−1) lies so near the conduction-band bottom that the charge −1 may not be stable. Only the nearest neighbours are listed, so longer bonds may be left out."], "on_the_method": {"known_error": "Twenty donors' levels were 0.15 eV from measured ones on average, but the seven deeper than 0.1 eV were 0.4 off and the worst 1.4; formation energies were 0.5 eV off for Schottky and Frenkel pairs, nearly all in halides, and a like calculation of neutral oxygen vacancies was 0.8 eV off."}}, "run_times": {"this_property": ["Our DFT code, r²SCAN single point (8 atoms, 75 k-points): 7 s on 4 vCPUs (AMD EPYC).", "Our DFT code, HSE06 single point with band energies, 2 runs (8 atoms, 5×5×5 k-mesh): 62 s (bands at 1 k-point) and 91 s (bands at 3 k-points) on 16 vCPUs (AMD EPYC).", "Our DFT code, r²SCAN single point with band energies (8 atoms, 128 k-points, bands at 4 k-points): 10 s on 4 vCPUs (AMD EPYC).", "Our DFT code, r²SCAN DFPT Γ-point phonons, permittivity and Born charges with their ground state (8 atoms, 5×5×5 k-mesh, further k-points of its own for the field's response): 27 s on 16 vCPUs (AMD EPYC).", "pydefect, finite-size charge corrections, 17 runs: 2 to 3 s each on 4 vCPUs, summing to 36 s.", "Its runs, timed or not, include those on the perfect crystal, and any on an element, but not those behind its hull of competing phases."]}}